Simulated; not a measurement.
{"material": "amorphous Hf₅₆Sc₃₃Si₁₁ oxynitride with 50% N", "nominal_atomic_percent": {"Hf": 22.69, "N": 29.74, "O": 29.74, "Sc": 13.37, "Si": 4.46}, "how_its_cells_were_made": "The learned potential PET-MAD-S 1.6 cooled 6 melts of about 100 atoms (starting temperature 4400 to 4500 K) at 96 to 290 K/ps, with its pressure corrected to DFT's, to 45% of their starting temperature, and then to 300 K in a few ps. VASP, in r²SCAN+rVV10 without spin, then relaxed each glass's atoms and volume at 0 K. Springs kept the hot anions from pairing. So fast a quench leaves more disorder than a real glass has, and the composition may really crystallise or unmix.", "cells": 6, "density": {"method": "The volume that VASP's r²SCAN+rVV10 gave after the learned potential's quench.", "known_error": "It was 4% from the measured density (root mean square) in 45 oxide glasses and dense films.", "g_per_cm3": 7.39}, "thermal_conductivity": {"method": "Calculated by the harmonic theory of Allen and Feldman, in r²SCAN+rVV10 without spin, by our plane-wave PAW DFT code. That relaxed each cell's atoms again at its volume, to 0.003 eV/Å, and found its force constants by perturbation theory, at 500 eV and Γ. They were interpolated to 4×4×4 wavevectors, with the long-ranged forces of the Born charges. A mode's diffusivity sums its couplings to the others by the heat flux, and we gave that sum's delta function a Gaussian's standard deviation of 1.2 to 1.3 meV, which is four spacings of the lower half of the modes. The modes have Bose–Einstein statistics, and the structure is frozen at every temperature. Anharmonicity, the long free paths of sound waves, any electrons' heat and a film's interfaces are left out.", "known_error": "It usually reads low, and it failed its check on films. For about 55 bulk oxide glasses at room temperature, it gave a median 0.8 of the measured value, and 0.65 to 1.1 for eight in ten. About a quarter of those were measured as diffusivities, which we multiplied by our own heat capacities. For 19 oxide and nitride films the median was 0.8 too, but that range was 0.5 to 1.6, and it predicted the changes between one laboratory's films no better than assuming none. In–Zn and In–Ga–Zn oxides read 0.45 to 0.75, and no oxide of Hf or Zr could be checked. Other temperatures are nearly unchecked, and the cold values can be much lower still, as Si₃N₄'s was at 100 K.", "numerical_tests": "In tests on three to fourteen oxide cells each, other k-points, a higher cutoff or HSE06 moved the value at 300 K by under 2%. Twice the atoms moved Al₂O₃'s by 2%, and SiO₂'s by −1 ± 8%. VASP's force constants, with our own sum, agreed within 3% in two cells.", "cautions": ["Some of these results are doubtful; see the notes after them."], "at_300_k_w_per_m_k": 0.785, "its_standard_error_over_the_cells": 0.02, "by_cell_at_300_k_w_per_m_k": {"1": 0.739, "2": 0.765, "3": 0.756, "4": 0.816, "5": 0.843, "6": 0.793}, "thermal_diffusivity_at_300_k_mm2_per_s": 0.329, "by_temperature_w_per_m_k": {"100 K": 0.374, "150 K": 0.523, "200 K": 0.639, "250 K": 0.724, "300 K": 0.785, "400 K": 0.864, "500 K": 0.908, "600 K": 0.934}, "notes_on_the_results": {"cautions": ["In cell 2, the Bragg reflections are near or over our limit for a glass, so there may be some crystalline order.", "In cell 1, some interpolated modes away from Γ are imaginary, and are left out."]}}, "minimum_thermal_conductivity": {"method": "Cahill and Pohl's formula, for comparison, with the speeds of sound from Voigt's averages of VASP's r²SCAN+rVV10 elastic constants. For those a learned potential proposed how the ions follow a strain.", "known_error": "For about 75 oxides and nitrides, the value at 300 K was a median 1.0 times the measured one, and 0.7 to 1.6 for eight in ten. Such cells' Young's moduli average about a fifth under the measured ones, so the speeds are probably a tenth low.", "longitudinal_and_transverse_speeds_km_per_s": [5.36, 2.8], "at_300_k_w_per_m_k": 0.99, "at_high_temperature_w_per_m_k": 1.1}, "thermodynamics": {"method": "Our harmonic sums over the same r²SCAN+rVV10 modes of our DFT code, at constant volume.", "known_error": "They weren't checked against measurements. They leave out anharmonicity, expansion, the glass transition and the configurational entropy.", "heat_capacity_j_per_g_k": {"100 K": 0.129, "150 K": 0.196, "200 K": 0.251, "250 K": 0.292, "300 K": 0.323, "400 K": 0.363, "500 K": 0.387, "600 K": 0.402}, "vibrational_entropy_at_300_k_j_per_k_and_mole_of_atoms": 18.9, "zero_point_energy_mev_per_atom": 72.7}, "vibrations": {"method": "Our sums over the same harmonic r²SCAN+rVV10 modes and Allen–Feldman diffusivities of our DFT code, with the cells pooled. A participation ratio is 1 where all atoms share a mode's energy equally.", "known_error": "They weren't checked against measurements. In four cells of various glasses, VASP's wavenumbers agreed within about 5 cm⁻¹ (root mean square). So small a cell describes the lowest band poorly, and overstates a localised mode's participation ratio.", "columns": ["per cent of the modes", "their mean diffusivity in mm²/s", "per cent of the conductivity at 300 K", "their mean participation ratio at Γ", "per cent of the infrared intensity at Γ, by the Born charges of every cell"], "by_wavenumber_per_cm": {"0 to 100": [8.6, 0.58, 20.4, 0.2, 0.7], "100 to 200": [17.6, 0.342, 23.9, 0.26, 3.2], "200 to 300": [14.7, 0.289, 15.6, 0.33, 12.5], "300 to 400": [14.0, 0.29, 13.4, 0.34, 22.7], "400 to 500": [13.8, 0.289, 11.4, 0.33, 22.9], "500 to 600": [11.9, 0.283, 8.1, 0.3, 15.8], "600 to 700": [7.9, 0.299, 4.6, 0.24, 8.0], "700 to 800": [5.4, 0.214, 1.8, 0.15, 5.5], "800 to 900": [3.8, 0.128, 0.6, 0.09, 4.4], "900 to 1000": [1.9, 0.098, 0.2, 0.05, 3.3], "1000 to 1100": [0.4, 0.039, 0.0, 0.02, 0.8]}}, "dielectric_response": {"method": "Perturbation theory in r²SCAN+rVV10 by our DFT code, on a shifted 2×2×2 mesh, with the ions' part from the harmonic modes at Γ. One soft mode can dominate that part in a cell, so these are medians over every cell.", "known_error": "These weren't themselves checked against measurements. In 356 oxide cells both constants were a median 2% above those of a method in VASP, whose static constant erred by about 25% against measured oxides. That one was 1.6 to 1.8 times too high for five of nine films with much La or Zr, and only 0.4 to 0.6 of the four highest measured constants, those of Nb₂O₅, SrTa₂O₆, LaLuO₃ and a bismuth borate.", "electronic_dielectric_constant": 5.51, "static_dielectric_constant": 22.5, "mean_born_charges_e": {"Hf": 4.69, "N": -3.17, "O": -2.61, "Sc": 3.69, "Si": 3.44}}, "notes_on_the_results": {"remarks": ["1 of the 6 melts showed Bragg peaks at first, and ended amorphous only when cooled again, faster."]}, "run_times": ["r²SCAN+rVV10 relaxation, perturbation theory with a field and Allen–Feldman sums in our DFT code, 6 runs (96 to 104 atoms): 715 to 844 s each on 16 vCPUs (AMD EPYC)."]}